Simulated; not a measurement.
{"formula": "CaLu2O4", "space_group": "Pnma", "property": "Seebeck coefficient against doping and temperature", "of": {"carriers": "holes"}, "method": {"name": "Boltzmann equation at a constant relaxation time, on HSE06's bands with spin–orbit coupling, as our own script fitted them to its levels and r²SCAN's", "program": "The DFT code and BoltzTraP2 26.3.1"}, "notes": ["BoltzTraP2 interpolated the bands from 106 k-points that symmetry leaves distinct, and misses further points near the edges by about 2 meV.", "Each mass is that of one parabolic band with as many holes and the same conductivity or Seebeck coefficient.", "The values without an axis are for grains of all orientations side by side.", "While one sign of carrier conducts, the coefficient depends on how the relaxation time changes with energy, and not on its length. The second set of values has scattering in proportion to the density of states, which in doped crystals missed measurements by more, nearly always falling short, and sometimes had the wrong sign.", "Doping only moves the Fermi level in the static crystal's bands, which is crude at 10²¹ per cm³. Phonon drag and polarons are left out, and whether the crystal can be so doped or so heated isn't calculated.", "The remaining notes are on the crystal's structure and ground state.", "The gap in r²SCAN is typically 20 to 30% too narrow, by our tests."], "caution": "Some of these results are doubtful; see the notes after them.", "structure": {"cell": {"a": 9.692, "b": 3.285, "c": 11.549}, "sites": [["Ca", "4c", 0.2454, 0.25, 0.1489], ["Lu", "4c", 0.0769, 0.25, 0.8895], ["Lu", "4c", 0.0786, 0.25, 0.3876], ["O", "4c", 0.0781, 0.25, 0.5801], ["O", "4c", 0.2866, 0.25, 0.8185], ["O", "4c", 0.3685, 0.25, 0.5214], ["O", "4c", 0.491, 0.25, 0.2858]], "relaxed_in": "r²SCAN", "starting_structure": "a measured one from the Crystallography Open Database"}, "values": {"net_doping_per_cm3": [1e+18, 1e+19, 1e+20, 1e+21], "seebeck_coefficient_microvolt_per_K": {"300 K": [636, 438, 249, 94], "600 K": [733, 535, 338, 154], "900 K": [785, 586, 389, 198]}, "seebeck_coefficient_with_scattering_by_density_of_states_microvolt_per_K": {"300 K": [563, 366, 180, 43], "600 K": [662, 464, 269, 92], "900 K": [719, 520, 323, 134]}, "seebeck_coefficient_by_axis_microvolt_per_K": {"a": {"300 K": [608, 410, 218, 63], "600 K": [693, 494, 298, 113], "900 K": [742, 544, 346, 155]}, "b": {"300 K": [695, 498, 304, 127], "600 K": [787, 588, 391, 198], "900 K": [831, 633, 435, 239]}, "c": {"300 K": [654, 456, 268, 100], "600 K": [739, 541, 343, 151], "900 K": [780, 582, 384, 188]}}, "conductivity_over_relaxation_time_1e18_per_ohm_m_s": {"300 K": [0.012, 0.12, 1.1, 10], "600 K": [0.0093, 0.093, 0.91, 8.0], "900 K": [0.007, 0.07, 0.7, 6.2]}, "conductivity_over_relaxation_time_by_axis_1e18_per_ohm_m_s": {"a": {"300 K": [0.019, 0.19, 1.8, 11], "600 K": [0.011, 0.11, 1.1, 8.0], "900 K": [0.0071, 0.071, 0.69, 5.5]}, "b": {"300 K": [0.006, 0.061, 0.64, 8.4], "600 K": [0.0075, 0.075, 0.76, 7.9], "900 K": [0.0072, 0.072, 0.72, 7.1]}, "c": {"300 K": [0.01, 0.1, 1.0, 11], "600 K": [0.0089, 0.089, 0.88, 8.0], "900 K": [0.0068, 0.068, 0.67, 6.0]}}, "fermi_level_below_the_valence_band_top_eV": {"300 K": [-0.13, -0.07, 0.0, 0.1], "600 K": [-0.32, -0.2, -0.08, 0.07], "900 K": [-0.54, -0.36, -0.18, 0.02]}, "conductivity_mass_in_electron_masses": {"300 K": [2.4, 2.4, 2.5, 2.8], "600 K": [3.0, 3.0, 3.1, 3.5], "900 K": [4.0, 4.0, 4.1, 4.5]}, "seebeck_mass_in_electron_masses": {"300 K": [3.0, 3.0, 3.1, 3.3], "600 K": [3.2, 3.2, 3.2, 3.2], "900 K": [3.2, 3.2, 3.2, 3.1]}, "highest_power_factor_over_relaxation_time_1e10_W_per_m_K2_s": {"300 K": 10, "600 K": 19, "900 K": 24}, "doping_at_that_power_factor_per_cm3": {"300 K": 5e+20, "600 K": 8e+20, "900 K": 1e+21}, "seebeck_coefficient_at_that_power_factor_microvolt_per_K": {"300 K": 134, "600 K": 171, "900 K": 198}, "gap_of_these_bands_eV": 5.32}, "ground_state": {"method": "r²SCAN", "program": "dft", "energy_above_hull_meV_per_atom": 32, "magnetic_order": "none"}, "notes_on_the_results": {"notes": ["The bands are r²SCAN's, corrected by a fit to HSE06's own levels at 50 k-points. Near the edges the fit misses a point that is left out of it by about 12 meV, on average.", "The bands have a gap of 5.32 eV, against a gap of 3.84 eV in r²SCAN with spin–orbit coupling.", "Within 0.3 eV of their top, the valence bands have maxima at Γ (one valley), at the zone-boundary point k = (0.5, 0, 0) (one valley, 0.09 eV lower), at Γ (one valley, 0.12 eV lower), at Γ (one valley, 0.19 eV lower) and further off at other points. Here k is in the reciprocal axes of the conventional cell. Near the valence band's top the fit misses one of HSE06's own levels by 51 meV, so a valley there may be only the fit's, and the holes' masses and coefficients may be well off. Valleys with a barrier of under 15 meV between them count as one.", "The highest power factor is sought among the dopings of 10¹⁷ to 10²¹ per cm³ that give the coefficient the carriers' own sign, and leave the Fermi level within 0.5 eV of the gap. At 900 K it is still rising at one of those limits."], "on_the_method": {"known_error": "In our only tests with gaps over 1 eV in r²SCAN, on three oxides and TiCoSb, whose gaps reach 2.2 eV, it fell short of all 14 measured coefficients, typically by a third."}}, "run_times": {"this_property": ["r²SCAN+SOC single point with band energies, 6 runs (28 atoms, 24 k-points): from 44 s (bands at 8 k-points) to 91 s (bands at 28 k-points) on 16 vCPUs (AMD EPYC), summing to 6.3 min.", "Gaussian-process model of a hybrid's correction to the bands, 4 runs: 1 to 2 s each on 4 vCPUs, summing to 6 s.", "HSE06+SOC single point with band energies, 7 runs (28 atoms, 12 k-points, bands at 6 k-points, light settings): 3.6 to 5.9 min each on 32 vCPUs, summing to 30 min.", "BoltzTraP2, band interpolation and Boltzmann transport (28 atoms, 31 bands, 106 irreducible k-points): 6 s on 4 vCPUs (Intel Xeon).", "BoltzTraP2, band interpolation and search for valleys (28 atoms, 31 bands, 106 irreducible k-points): 3 s on 4 vCPUs (Intel Xeon).", "Together these used 18 vCPU-hours."]}}